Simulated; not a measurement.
{"formula": "SrVO2(SeO3)F", "space_group": "Pbca", "property": "point defect", "of": {"defect": "F on O's site", "site": ["O", "8c", 0.0484, 0.0158, 0.373]}, "method": {"name": "HSE06 supercell at one k-point, with the atoms held where r²SCAN left them after a search in PBEsol, and corrected for its size", "program": "VASP 6.6.1, with our DFT code for the band gap and the permittivities, and pydefect 0.10.1 for the correction"}, "notes": ["Charges from +1 to −1 were calculated, in a supercell of 144 atoms whose images lie 12.7 Å apart. There, at one mean-value k-point, away from Γ, VASP relaxed eleven defect structures with PBEsol, and then, with r²SCAN, the best at each charge that the defect held. A relaxation stops, often at its first step in the second functional, once it is predicted to gain under 4 meV more in the first or 8 meV in the second, and that gain is counted. One that runs out of steps may have up to 50 meV left. The size correction (after Kumagai and Oba) uses a static permittivity of 7.0 to 12.9 by axis. Of three sites it is on the one that is lowest at a charge of +1, by 0.10 and 0.36 eV in PBEsol. Its other charges were started only there, and on another site its levels may differ. Of the five sites that O has, only three were calculated.", "The remaining notes are on the crystal's structure and ground state.", "In our tests on thirteen oxides of pentavalent V, the gap in r²SCAN was from 13% narrower than the measured one to 30% wider, and more often wider."], "caution": "Some of these results are doubtful; see the notes after them.", "structure": {"cell": {"a": 8.033, "b": 12.888, "c": 9.806}, "sites": [["Sr", "8c", 0.136, 0.1792, 0.2341], ["V", "8c", 0.0862, 0.5962, 0.9511], ["Se", "8c", 0.1707, 0.5915, 0.5542], ["O", "8c", 0.0484, 0.0158, 0.373], ["O", "8c", 0.1284, 0.6122, 0.391], ["O", "8c", 0.1363, 0.1545, 0.5692], ["O", "8c", 0.1859, 0.6684, 0.8428], ["O", "8c", 0.2288, 0.0387, 0.0575], ["F", "8c", 0.0982, 0.7011, 0.1061]], "relaxed_in": "r²SCAN", "starting_structure": "a measured one from the Crystallography Open Database"}, "values": {"stable_charges": null, "transition_levels": null}, "ground_state": {"method": "r²SCAN", "program": "our DFT code", "energy_above_hull_meV_per_atom": 0, "magnetic_order": "none"}, "notes_on_the_results": {"notes": ["VASP then ran HSE06 on three of the defect's structures and on the perfect cell, with the atoms held. Those are the states that were stable in r²SCAN or might become so, and the hybrid hasn't tested any other charge. The valence-band top is the perfect cell's highest level, moved by r²SCAN's step from its k-point to the true top, and the gap of 4.5 eV is HSE06's by our DFT code.", "Its levels in HSE06 aren't settled, since not every run finished soundly.", "Counting from the valence-band top, the study from r²SCAN's energies, in the same gap, has (+1/0) at 2.10 eV.", "These further numbers aren't settled. By HSE06's own states, at +1 and 0, (+1/0) lies 1.60 eV above the valence-band top."], "on_the_method": {"known_error": "This sort of defect wasn't checked systematically, but donors' levels deeper than 0.1 eV were 0.3 eV from measured ones on average, and anion vacancies' 0.5 eV."}}, "run_times": {"this_property": ["Our DFT code, r²SCAN single point (72 atoms, 12 k-points): 19 s on 16 vCPUs (AMD EPYC).", "Our DFT code, HSE06 single point with band energies (72 atoms, 4 k-points, bands at 1 k-point): 4.0 min on 32 vCPUs (AMD EPYC).", "Our DFT code, r²SCAN single point with band energies (72 atoms, 24 k-points, bands at 4 k-points): 27 s on 16 vCPUs (AMD EPYC).", "Our DFT code, r²SCAN DFPT Γ-point phonons, permittivity and Born charges with their ground state (72 atoms, 12 k-points, further k-points of its own for the field's response): 7.2 min on 16 vCPUs (AMD EPYC).", "pydefect, finite-size charge corrections, 12 runs: 2 to 3 s each on 4 vCPUs (AMD EPYC), summing to 33 s.", "Its runs, timed or not, include those on the perfect crystal, and the semilocal search for the defect's structures."]}}